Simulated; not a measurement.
{"formula": "Cu12Sb4S13", "space_group": "I-43m", "property": "band gap", "method": {"name": "HSE06, without phonons or spin–orbit coupling", "program": "dft", "known_error": "In our tests HSE06 and r²SCAN disagreed on which magnets are half-metals, as on Co₂MnSi and Co₂FeSi, and we have no test of one spin's gap against measurement."}, "notes": ["HSE06 exaggerates a metal's splitting of the spins, and can make a half-metal of one that really has no such gap, or no moments.", "The calculation keeps the crystal's symmetry, so it could miss a gap that needs orbitals or charges to order, or atoms to pair."], "caution": "The crystal's structure or ground state is in some doubt; see the notes after the results.", "structure": {"cell": {"a": 10.306}, "sites": [["Cu", "12d", 0.25, 0.5, 0], ["Cu", "12e", 0.2222, 0, 0], ["Sb", "8c", 0.2286, 0.2286, 0.2286], ["S", "2a", 0, 0, 0], ["S", "24g", 0.1163, 0.1163, 0.635]], "relaxed_in": "r²SCAN", "starting_structure": "a measured one from the Crystallography Open Database"}, "values": {"band_gap_eV": 0.0, "gap_of_one_spin_eV": 2.28, "sizes_of_the_largest_moments_within_atomic_spheres_μB": {"Cu": 0.14}}, "ground_state": {"method": "r²SCAN", "program": "dft", "energy_above_hull_meV_per_atom": 12, "band_gap_eV": 0.0, "band_gap_with_spin_orbit_eV": 0.0, "magnetic_order": "ferromagnetic"}, "notes_on_the_results": {"notes": ["It is a half-metal in HSE06: the majority spin has a gap of 2.28 eV, with the Fermi level about 0.2 eV above the gap's lower edge.", "In r²SCAN it isn't a half-metal.", "The remaining notes are on the crystal's structure and ground state.", "DFT often gives a metal weak moments that the real one lacks, so this one's may not be real.", "The Cu ions lie on a symmetry axis and, by a rough count from the net moment, may have their d level partly filled. Uniform strains that split it led to no clearly lower state, but no run started from a Jahn–Teller distortion that alternates from ion to ion. So r²SCAN could have missed a gap that needs such a distortion, or an order of the orbitals or charges.", "The ground state's Fermi level lies about 0.2 eV below a gap of about 1.3 eV, with 2 holes between them for every 29 atoms."]}, "run_times": {"this_property": ["HSE06 single point with band energies (29 atoms, 3×3×3 k-mesh, bands at 5 k-points, spin-polarised): 6.7 min on 32 vCPUs (AMD EPYC).", "PBEsol+U single point (29 atoms, 2×2×2 k-mesh, spin-polarised): 14 s on 4 vCPUs (AMD EPYC).", "HSE06 single point (29 atoms, 3×3×3 k-mesh, spin-polarised): 5.9 min on 16 vCPUs (AMD EPYC).", "Together these used 5.2 vCPU-hours."]}}